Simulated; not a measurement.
{"formula": "Ca3Co2Cu2As4", "space_group": "P-3m1", "property": "Bader charges", "method": {"name": "r²SCAN, with Bader's analysis of the density", "program": "our DFT code", "known_error": "In our tests on over 100 crystals, our DFT code's and VASP's mean charges of an element differed by 0.01 e in the median, and by about 0.3 e at most, in perchlorates, where our DFT code's match a calculation with all the electrons."}, "notes": ["Sites are numbered by element in the order of the structure's list, and are given only where an element's atoms differ by 0.05 e or more.", "A Bader charge is not an oxidation state: in a salt it's usually smaller, and in an alloy it also counts how the atoms share the space.", "Our own script averages the atoms' charges, and gives any maximum of the density on a bond between two like atoms of a non-metal or metalloid to those atoms.", "Electrons between the atoms, as in an electride, count as an atom's unless the density has a maximum there.", "The remaining notes are on the crystal's structure and ground state.", "r²SCAN puts the magnetic metals Cr, Fe and Co too low in energy beside many of their compounds, so one that has been made can seem unstable, most of all where that element is among its competing phases.", "r²SCAN can give a metal moments that are too large, or that the real one lacks, and can choose the wrong order."], "values": {"mean_charges_e": {"Ca": 1.43, "Co": 0.32, "Cu": -0.16, "As": -1.15}, "charges_of_unlike_sites_e": {"As1": -1.23, "As2": -1.07}, "mean_basin_volumes_Å3": {"Ca": 13.6, "Co": 14.8, "Cu": 17.0, "As": 27.2}}, "structure": {"cell": {"a": 4.076, "c": 14.796}, "sites": [["Ca", "1a", 0, 0, 0], ["Ca", "2c", 0, 0, 0.2778], ["Co", "2d", "1/3", "2/3", 0.4415], ["Cu", "2d", "1/3", "2/3", 0.8595], ["As", "2d", "1/3", "2/3", 0.1362], ["As", "2d", "1/3", "2/3", 0.601]], "relaxed_in": "r²SCAN", "starting_structure": "a calculated one from the Alexandria database"}, "ground_state": {"method": "r²SCAN", "program": "our DFT code", "energy_above_hull_meV_per_atom": 39, "magnetic_order": "antiferromagnetic"}, "run_times": {"this_property": ["Our DFT code, r²SCAN single point with Bader charges (22 atoms, 240 k-points, spin-polarised): 2.0 min on 16 vCPUs (AMD EPYC)."]}}